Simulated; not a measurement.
{"formula": "Fe2AuCl6", "space_group": "C2", "property": "magnetic ground state among collinear orders", "method": {"name": "r²SCAN+U+rVV10 (U = 2.5 eV on Fe)", "program": "dft", "known_error": "On oxides and halides with a U in our tests, it told rightly whether a magnet has a net moment or is an antiferromagnet in 158 of 184, missed measured ordered moments by 0.3 μB on average, and gave an order to 10 of 11 that really have none. Its competing phases and elements may have used any of our builds. Put on one zero, their energies agreed within 0.13 meV per atom in nine of ten, but about one magnetic run in fifty ended in another state."}, "notes": ["The moments are spins alone, and a site's is that within a sphere whose radius is about 0.4 of its atom's shortest bond.", "A label such as Fe2 counts that element's sites, in the structure's order.", "The values with spin–orbit coupling rest on a further run, with no atom moved and the spins started along c. All the others leave it out.", "In our tests on five chlorides and bromides, the gap in r²SCAN with a U was up to 1.5 eV too narrow.", "With a U, an order of the d orbitals can distort a crystal far more than it really does."], "caution": "Some of these results are doubtful; see the notes after them.", "structure": {"cell": {"a": 13.138, "b": 11.193, "c": 6.461, "beta": 101.48}, "sites": [["Fe", "4c", 0.1932, 0, 0.0559], ["Fe", "4c", 0.2181, 0.1813, 0.5524], ["Au", "2a", 0, 0.8207, 0], ["Au", "2b", 0, 0.35, 0.5], ["Cl", "4c", 0.112, 0.6672, 0.3457], ["Cl", "4c", 0.1301, 0.0162, 0.3565], ["Cl", "4c", 0.1333, 0.1588, 0.8546], ["Cl", "4c", 0.1401, 0.5058, 0.8651], ["Cl", "4c", 0.1447, 0.343, 0.353], ["Cl", "4c", 0.1457, 0.8372, 0.8507]], "relaxed_in": "r²SCAN+U+rVV10 (U = 2.5 eV on Fe)", "starting_structure": "a calculated one from the Alexandria database"}, "values": {"magnetic_order": "ferrimagnetic", "kind_of_order_is_decided_in_this_method": false, "net_moment_μB_per_formula_unit": 1.0, "magnetisation_T": 0.05, "site_moments_μB": {"Fe2": -3.41, "Fe1": 3.82, "Au2": 0.03, "Au1": 0.07, "Cl4": 0.21, "Cl1": -0.05, "Cl5": -0.03, "Cl6": 0.12, "Cl3": 0.1, "Cl2": 0.08}, "with_spin_orbit": {"sizes_of_spin_moments_μB": {"Fe": {"from": 3.41, "to": 3.81}, "Cl": {"from": 0.03, "to": 0.21}}, "net_spin_moment_μB_per_formula_unit": 0.99}, "without_it_on_the_same_k_points": {"sizes_of_spin_moments_μB": {"Fe": {"from": 3.41, "to": 3.82}, "Cl": {"from": 0.03, "to": 0.21}}, "net_spin_moment_μB_per_formula_unit": 1.0}, "list_of_orders": [{"order": "the ground state's order (spins opposed in all of the Fe1–Fe2 pairs at 3.74 Å, all at 3.90 Å, all at 4.40 Å and none of the Fe1–Fe1 pairs at 4.99 Å)", "energy_meV_per_magnetic_atom": -18.4}, {"order": "spins opposed in all of the Fe1–Fe2 pairs at 3.74 Å, all at 3.90 Å, none at 4.40 Å and all of the Fe1–Fe1 pairs at 4.99 Å", "energy_meV_per_magnetic_atom": -18.0}, {"order": "spins opposed in all of the Fe1–Fe2 pairs at 3.74 Å, all at 3.90 Å, all at 4.40 Å and all of the Fe1–Fe1 pairs at 4.99 Å", "energy_meV_per_magnetic_atom": -17.9}, {"order": "parallel spins", "energy_meV_per_magnetic_atom": 0}]}, "ground_state": {"method": "r²SCAN+U+rVV10", "program": "dft", "energy_above_hull_meV_per_atom": 130}, "notes_on_the_results": {"notes": ["By their coarse meshes of k-points, the list's energies can be several meV off.", "The crystal's relaxation moved far from the starting structure.", "The crystal's relaxation began in space group C2/c with 18 atoms in the primitive cell, and didn't keep that symmetry.", "The magnetic order is undecided, since the lowest states are too close to rank with confidence. One of them has opposed spins and no net moment, and the values are for another. Spins are opposed in all of the Fe1–Fe2 pairs at 3.75 Å and in all at 3.90 Å.", "This is the lowest state found from 24 collinear starts. The list's distances and energies, per Fe, are from rougher runs with fewer k-points, on the structure relaxed from parallel spins. With the two compared states relaxed and with the full k-points, this state lies 19.4 meV per Fe below parallel spins. The gap depends on the order: in r²SCAN+U+rVV10 and on the same k-points, another state, with opposed spins and no net moment, has a gap that is 0.07 eV wider. The list leaves out further states, from −16.9 up.", "The electrons with a U may settle in several states, and this is the lowest that a search found in this cell. The orbitals with a U have less symmetry than the starting structure, and the atoms were free to follow. A run that starts from free atoms' orbitals, with high parallel spins, ends instead in a metal. That lies 11 meV per atom above the lowest state that a search of the orbitals finds, with both on a starting guess that a learned potential had relaxed and DFT hadn't."]}}